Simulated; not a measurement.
{"formula": "C14H10N2O5Zn", "space_group": "P2/c", "property": "effective masses", "method": {"name": "r²SCAN+rVV10 without spin–orbit coupling or phonons, as the bare bands' conductivity masses, averaged over each edge's carriers at 300 K", "program": "The DFT code and BoltzTraP2 26.3.1"}, "notes": ["A carrier's mass is the harmonic mean over directions.", "The distance to the next band is the least at one k-point, among the states within 0.1 eV of the edge.", "A density-of-states mass gives the effective density of states at 300 K, and can lie under the conductivity mass where a band isn't parabolic.", "Values are capped at 50 mₑ. A heavier mass is only rough, and the interpolation's noise can make it far too light.", "Coordinates of k are in the reciprocal axes of the conventional cell.", "The remaining notes are on the crystal's structure and ground state.", "The gap in r²SCAN+rVV10 is typically 20 to 30% too narrow, by our tests."], "caution": "Some of these results are doubtful; see the notes after them.", "values": {"electron_mass_mₑ": 3.1, "electron_masses_by_direction_mₑ": {"along b": 1.5, "along c": 3.5, "normal to the bc plane": "over 50"}, "electron_mass_within_layers_mₑ": 7.0, "electron_density_of_states_mass_mₑ": 3.2, "effective_density_of_conduction_states_at_300_K_per_cm3": 1.4e+20, "conduction_bottom_at": "zone-boundary point k = (0.5, 0, 0)", "distance_to_the_next_conduction_band_eV": 0.21, "hole_mass_mₑ": 45, "hole_masses_by_direction_mₑ": {"along c": 24, "along b": 43, "normal to the bc plane": "over 50"}, "hole_mass_within_layers_mₑ": 47, "hole_density_of_states_mass_mₑ": 18, "effective_density_of_valence_states_at_300_K_per_cm3": 2e+21, "valence_top_at": "near k = (0.25, 0.5, 0.3)", "distance_to_the_next_valence_band_eV": 0.0}, "structure": {"cell": {"a": 14.438, "b": 6.375, "c": 6.872, "beta": 92.32}, "sites": [["N", "4g", 0.4602, 0.0347, 0.4785], ["H", "4g", 0.0286, 0.4076, 0.8481], ["H", "4g", 0.1754, 0.4722, 0.0578], ["H", "4g", 0.2904, 0.1204, 0.3953], ["H", "4g", 0.3341, 0.3927, 0.634], ["H", "4g", 0.4701, 0.3734, 0.099], ["Zn", "2e", 0, 0.1887, 0.25], ["C", "4g", 0.128, 0.0842, 0.9281], ["C", "4g", 0.2228, 0.1681, 0.9701], ["C", "4g", 0.2354, 0.3731, 0.038], ["C", "4g", 0.2994, 0.0389, 0.9474], ["C", "4g", 0.3244, 0.448, 0.0819], ["C", "4g", 0.3882, 0.1128, 0.9957], ["C", "4g", 0.4006, 0.3191, 0.0622], ["O", "2e", 0, 0.4971, 0.25], ["O", "4g", 0.0579, 0.1939, 0.9668], ["O", "4g", 0.1213, 0.097, 0.3537]], "relaxed_in": "r²SCAN+rVV10", "starting_structure": "a measured one from the Crystallography Open Database"}, "ground_state": {"method": "r²SCAN+rVV10", "program": "dft", "energy_above_hull_meV_per_atom": 231, "magnetic_order": "none"}, "notes_on_the_results": {"notes": ["Electrons, whose edge lies at the zone-boundary point k = (0.5, 0, 0): 1.49 mₑ along b, 3.54 along c and 270 normal to the bc plane, with a harmonic mean of 3.13. Within the layers the mass runs from 3.54 mₑ along c to 270 normal to the bc plane, with a harmonic mean of 7.00, or 6.62 with the heavier counted as 50. Their density-of-states mass, with all bands and valleys, is 3.22 mₑ. At the edge's own wavevector, the next band lies 0.40 eV higher. Among the states within 0.1 eV of the edge, that vertical distance falls to about 0.21 eV.", "Holes, whose edge lies at a point near k = (0.25, 0.5, 0.3): 23.7 mₑ along c, 43.2 along b and 1400 normal to the bc plane, with a harmonic mean of 45.4. Within the layers the mass runs from 23.7 mₑ along c to 1400 normal to the bc plane, with a harmonic mean of 46.6, or 32.1 with the heavier counted as 50. Their density-of-states mass, with all bands and valleys, is 18.3 mₑ. At the edge's own wavevector, the next band lies 0.05 eV lower. Among the states within 0.1 eV of the edge, that vertical distance falls to zero.", "HSE06 puts the valence top at zone-boundary point k = (0.5, 0, 0), so the holes' masses may differ from these."], "on_the_method": {"known_error": "We have no test on bands as narrow as its electrons' and holes', whose masses depend strongly on the functional, and whose real carriers often hop as small polarons."}}, "run_times": {"this_property": ["r²SCAN+rVV10 single point with band energies, 6 runs (64 atoms, 18 k-points): from 10 s (bands at 1 k-point) to 74 s (bands at 320 k-points) on 16 vCPUs (AMD EPYC), summing to 4.8 min.", "BoltzTraP2, band interpolation and Boltzmann transport (64 atoms, 5 bands, 336 irreducible k-points): 3 s on 4 vCPUs (AMD EPYC).", "Together these used 76 vCPU-minutes."]}}